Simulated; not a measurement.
{"series": "Wet etching by NH₂OH, by its O, with 3 further water molecules: Si–NH₂, with NH₂ or NHSiH₃ on the centre", "what_changes": "the number of NHSiH₃ groups on the centre", "about": "These values are gathered from the members' own records, and the series may have further members that aren't given here. A pair of members is compared in the methods that have both. The methods disagree on it if two put it in opposite orders, each by more than any stated margin, and it's otherwise too close to tell if one is within that margin. Signs are counted likewise. A percentage is null where the mean size is within the margin. Agreement between methods doesn't show that they're right.", "quantities": [{"quantity": "the free-energy barrier at 25 °C, in kJ/mol, as the largest rise from the separate reactants, their complex or an intermediate", "methods_and_checks": ["Each cluster is a free molecule, whose name gives the bond that breaks after a dash, or as atoms 1 and 2 of its SMILES, and one step's rate isn't a film's etch rate. The functionals' values are def2-TZVPD single points by PySCF 2.15.1, in SMD water unless another continuum is named, on B3LYP-D4's structures, which a learned potential proposed, and with B3LYP-D4's vibrations. Any CCSD(T) is Psi4 1.11's DLPNO, with MP2's correction to the basis limit and ωB97M-V's solvation. The separate reactants are the cluster alone, and the etchant with its waters, each at 1 mol/L but for water, which is pure. Every method's barrier is along the path whose top is the lowest found by ωB97M-V, though it may start from a minimum beside that path, and every method's highest free energy is on that same path, which needn't be the lowest by the other methods. These calculations missed their check against measurements. ωB97M-V's barriers are 13 kJ/mol (17%) off on average for molecules in water, and order 49 of 53 clearly different pairs rightly, but its differences are about as far off as the measured ones are large. Against films' etch rates it's 27 kJ/mol (30%) off for Si, Ge and their compounds, and 44 (54%) too low for metals' oxides. It orders only 24 of 35 clear pairs of films rightly, and wrongly makes nitride faster than silica in dilute HF, and Ge slower than Si in H₂O₂."], "members": [{"member": "Si(NH₂)₃–NH₂", "note": "Associative.", "ωB97M-V": 63.3, "PBE0-D3(BJ)": 60.3, "r²SCAN-D4": 51.7, "LC-ωPBE-D3(BJ)": 61.8, "CCSD(T)": 68.8, "ωB97M-V in C-PCM": 76.5}, {"member": "Si(NHSiH₃)₃–NH₂", "note": "Associative.", "ωB97M-V": 72.1, "PBE0-D3(BJ)": 67.4, "r²SCAN-D4": 60.6, "LC-ωPBE-D3(BJ)": 69.1, "ωB97M-V in C-PCM": 87.0}], "agreement": {"margin": 4.0, "all methods": {"on_each_member's_sign": {"agree": 2, "disagree": 0}, "on_each_pair's_order": {"agree": 1, "disagree": 0}}, "PBE0-D3(BJ) against ωB97M-V": {"on_each_member's_sign": {"agree": 2, "disagree": 0}, "on_each_pair's_order": {"agree": 1, "disagree": 0}, "mean_difference": -3.85, "mean_absolute_difference_as_percent_of_the_mean_size": 5.7, "mean_absolute_difference_in_changes_between_members_as_percent_of_their_mean_size": 19.3}, "r²SCAN-D4 against ωB97M-V": {"on_each_member's_sign": {"agree": 2, "disagree": 0}, "on_each_pair's_order": {"agree": 1, "disagree": 0}, "mean_difference": -11.5, "mean_absolute_difference_as_percent_of_the_mean_size": 17.1, "mean_absolute_difference_in_changes_between_members_as_percent_of_their_mean_size": 1.1}, "LC-ωPBE-D3(BJ) against ωB97M-V": {"on_each_member's_sign": {"agree": 2, "disagree": 0}, "on_each_pair's_order": {"agree": 1, "disagree": 0}, "mean_difference": -2.25, "mean_absolute_difference_as_percent_of_the_mean_size": 3.3, "mean_absolute_difference_in_changes_between_members_as_percent_of_their_mean_size": 17.0}, "ωB97M-V in C-PCM against ωB97M-V": {"on_each_member's_sign": {"agree": 2, "disagree": 0}, "on_each_pair's_order": {"agree": 1, "disagree": 0}, "mean_difference": 14.1, "mean_absolute_difference_as_percent_of_the_mean_size": 20.8, "mean_absolute_difference_in_changes_between_members_as_percent_of_their_mean_size": 19.3}}}, {"quantity": "the path's highest free energy above the separate reactants at 25 °C, in kJ/mol", "methods_and_checks": ["Each cluster is a free molecule, whose name gives the bond that breaks after a dash, or as atoms 1 and 2 of its SMILES, and one step's rate isn't a film's etch rate. The functionals' values are def2-TZVPD single points by PySCF 2.15.1, in SMD water unless another continuum is named, on B3LYP-D4's structures, which a learned potential proposed, and with B3LYP-D4's vibrations. Any CCSD(T) is Psi4 1.11's DLPNO, with MP2's correction to the basis limit and ωB97M-V's solvation. The separate reactants are the cluster alone, and the etchant with its waters, each at 1 mol/L but for water, which is pure. Every method's barrier is along the path whose top is the lowest found by ωB97M-V, though it may start from a minimum beside that path, and every method's highest free energy is on that same path, which needn't be the lowest by the other methods. These calculations missed their check against measurements. ωB97M-V's barriers are 13 kJ/mol (17%) off on average for molecules in water, and order 49 of 53 clearly different pairs rightly, but its differences are about as far off as the measured ones are large. Against films' etch rates it's 27 kJ/mol (30%) off for Si, Ge and their compounds, and 44 (54%) too low for metals' oxides. It orders only 24 of 35 clear pairs of films rightly, and wrongly makes nitride faster than silica in dilute HF, and Ge slower than Si in H₂O₂."], "members": [{"member": "Si(NH₂)₃–NH₂", "ωB97M-V": 63.3, "PBE0-D3(BJ)": 60.3, "r²SCAN-D4": 51.7, "LC-ωPBE-D3(BJ)": 61.8, "CCSD(T)": 68.8, "ωB97M-V in C-PCM": 76.5}, {"member": "Si(NHSiH₃)₃–NH₂", "ωB97M-V": 72.1, "PBE0-D3(BJ)": 67.4, "r²SCAN-D4": 60.6, "LC-ωPBE-D3(BJ)": 69.1, "ωB97M-V in C-PCM": 87.0}], "agreement": {"margin": 4.0, "all methods": {"on_each_member's_sign": {"agree": 2, "disagree": 0}, "on_each_pair's_order": {"agree": 1, "disagree": 0}}, "PBE0-D3(BJ) against ωB97M-V": {"on_each_member's_sign": {"agree": 2, "disagree": 0}, "on_each_pair's_order": {"agree": 1, "disagree": 0}, "mean_difference": -3.85, "mean_absolute_difference_as_percent_of_the_mean_size": 5.7, "mean_absolute_difference_in_changes_between_members_as_percent_of_their_mean_size": 19.3}, "r²SCAN-D4 against ωB97M-V": {"on_each_member's_sign": {"agree": 2, "disagree": 0}, "on_each_pair's_order": {"agree": 1, "disagree": 0}, "mean_difference": -11.5, "mean_absolute_difference_as_percent_of_the_mean_size": 17.1, "mean_absolute_difference_in_changes_between_members_as_percent_of_their_mean_size": 1.1}, "LC-ωPBE-D3(BJ) against ωB97M-V": {"on_each_member's_sign": {"agree": 2, "disagree": 0}, "on_each_pair's_order": {"agree": 1, "disagree": 0}, "mean_difference": -2.25, "mean_absolute_difference_as_percent_of_the_mean_size": 3.3, "mean_absolute_difference_in_changes_between_members_as_percent_of_their_mean_size": 17.0}, "ωB97M-V in C-PCM against ωB97M-V": {"on_each_member's_sign": {"agree": 2, "disagree": 0}, "on_each_pair's_order": {"agree": 1, "disagree": 0}, "mean_difference": 14.1, "mean_absolute_difference_as_percent_of_the_mean_size": 20.8, "mean_absolute_difference_in_changes_between_members_as_percent_of_their_mean_size": 19.3}}}, {"quantity": "the free energy of the whole reaction with the neutral reagent, between separate molecules with no explicit water at 25 °C, in kJ/mol", "methods_and_checks": ["Each cluster is a free molecule, whose name gives the bond that breaks after a dash, or as atoms 1 and 2 of its SMILES, and one step's rate isn't a film's etch rate. The functionals' values are def2-TZVPD single points by PySCF 2.15.1, in SMD water unless another continuum is named, on B3LYP-D4's structures, which a learned potential proposed, and with B3LYP-D4's vibrations. Any CCSD(T) is Psi4 1.11's DLPNO, with MP2's correction to the basis limit and ωB97M-V's solvation. The separate reactants are the cluster alone, and the etchant with its waters, each at 1 mol/L but for water, which is pure.", "Against eight measured equilibria, ωB97M-V's net reactions are 28 kJ/mol (109%) too favourable for the four in which HF replaces a borate's OH, and 6 (47%) off on average for the rest."], "members": [{"member": "Si(NH₂)₃–NH₂", "ωB97M-V": -39.0, "PBE0-D3(BJ)": -35.1, "r²SCAN-D4": -40.8, "LC-ωPBE-D3(BJ)": -35.4, "CCSD(T)": -38.3, "ωB97M-V in C-PCM": -39.5}, {"member": "Si(NHSiH₃)₃–NH₂", "ωB97M-V": -39.7, "PBE0-D3(BJ)": -35.3, "r²SCAN-D4": -42.2, "LC-ωPBE-D3(BJ)": -35.3, "CCSD(T)": -40.2, "ωB97M-V in C-PCM": -41.5}], "agreement": {"margin": 4.0, "all methods": {"on_each_member's_sign": {"agree": 2, "disagree": 0}, "on_each_pair's_order": {"agree": 0, "disagree": 0, "too_close_to_tell": 1}}, "PBE0-D3(BJ) against ωB97M-V": {"on_each_member's_sign": {"agree": 2, "disagree": 0}, "on_each_pair's_order": {"agree": 0, "disagree": 0, "too_close_to_tell": 1}, "mean_difference": 4.15, "mean_absolute_difference_as_percent_of_the_mean_size": 10.5, "mean_absolute_difference_in_changes_between_members_as_percent_of_their_mean_size": null}, "r²SCAN-D4 against ωB97M-V": {"on_each_member's_sign": {"agree": 2, "disagree": 0}, "on_each_pair's_order": {"agree": 0, "disagree": 0, "too_close_to_tell": 1}, "mean_difference": -2.15, "mean_absolute_difference_as_percent_of_the_mean_size": 5.5, "mean_absolute_difference_in_changes_between_members_as_percent_of_their_mean_size": null}, "LC-ωPBE-D3(BJ) against ωB97M-V": {"on_each_member's_sign": {"agree": 2, "disagree": 0}, "on_each_pair's_order": {"agree": 0, "disagree": 0, "too_close_to_tell": 1}, "mean_difference": 4.0, "mean_absolute_difference_as_percent_of_the_mean_size": 10.2, "mean_absolute_difference_in_changes_between_members_as_percent_of_their_mean_size": null}, "CCSD(T) against ωB97M-V": {"on_each_member's_sign": {"agree": 2, "disagree": 0}, "on_each_pair's_order": {"agree": 0, "disagree": 0, "too_close_to_tell": 1}, "mean_difference": 0.1, "mean_absolute_difference_as_percent_of_the_mean_size": 1.5, "mean_absolute_difference_in_changes_between_members_as_percent_of_their_mean_size": null}, "ωB97M-V in C-PCM against ωB97M-V": {"on_each_member's_sign": {"agree": 2, "disagree": 0}, "on_each_pair's_order": {"agree": 0, "disagree": 0, "too_close_to_tell": 1}, "mean_difference": -1.15, "mean_absolute_difference_as_percent_of_the_mean_size": 2.9, "mean_absolute_difference_in_changes_between_members_as_percent_of_their_mean_size": null}}}]}